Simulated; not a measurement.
{"formula": "La2YScBi4", "space_group": "P2/m", "property": "band gap", "method": {"name": "HSE06, without phonons or spin–orbit coupling, but for the values that name the coupling", "program": "dft", "known_error": "In our tests HSE06 closed several narrow gaps, of up to 0.3 eV, and an optical one of 0.75 eV. A zero can also be false where the real crystal has a lower symmetry."}, "values": {"band_gap_eV": 0.0, "band_gap_with_spin_orbit_eV": 0.0}, "structure": {"cell": {"a": 7.799, "b": 4.526, "c": 7.838, "beta": 109.6}, "sites": [["La", "1a", 0, 0, 0], ["La", "1f", 0, 0.5, 0.5], ["Y", "1e", 0.5, 0.5, 0], ["Sc", "1g", 0.5, 0, 0.5], ["Bi", "2m", 0.2676, 0, 0.7496], ["Bi", "2n", 0.2724, 0.5, 0.2637]], "relaxed_in": "r²SCAN+rVV10", "starting_structure": "a calculated one from the Alexandria database"}, "ground_state": {"method": "r²SCAN+rVV10", "program": "dft", "energy_above_hull_meV_per_atom": 25, "band_gap_eV": 0.0, "band_gap_with_spin_orbit_eV": 0.0, "magnetic_order": "none"}, "notes_on_the_results": {"notes": ["When HSE06 is made self-consistent with spin–orbit coupling, any gap is still under 0.05 eV.", "The remaining notes are on the crystal's structure and ground state.", "Spin–orbit coupling takes the ground state's density of states at the Fermi level from 0.12 to 0.16 per eV per atom."]}, "run_times": {"this_property": ["HSE06 single point with band energies (8 atoms, 54 k-points, bands at 4 k-points): 21 s on 16 vCPUs (AMD EPYC).", "HSE06+SOC single point with band energies (8 atoms, 54 k-points, bands at 1 k-point): 2.1 min on 32 vCPUs (AMD EPYC).", "Together these used 72 vCPU-minutes."]}}